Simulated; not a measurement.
{"material": "Er₃Si₅ on CdS(0001)", "family": "semiconductors under one contact", "design": {"semiconductor": "CdS", "face": "(0001)", "contact": "Er3Si5"}, "name": "Er₃Si₅ on CdS(0001)", "semiconductor": "CdS", "semiconductor_face": "(0001)", "contact": "Er3Si5", "contact_structure": "AlB₂ type with ordered vacancies", "contact_space_group": "P-62m", "spin": "none, so any magnetic order is left out", "terminating_element": null, "segregated_element": null, "method": "Periodic cells of alternating semiconductor and contact, each with two interfaces and its own orientation of the contact, which takes the strain. The learned potential PET-MAD chose each cell's endings and arrangement. Our DFT code then relaxed all but the semiconductor's middle in r²SCAN (PAW, 480 eV). A barrier joins r²SCAN's Fermi level to the bulk's HSE06 band edges through the electrostatic potential in that middle, with spin–orbit coupling in the valence edge. It is the named face's, and the interface energy is the mean of that face's and the opposite one's. The interface energy is against the bulk semiconductor and the strained contact, whose strain energy is the learned potential's, at the chemical potentials given, and against the pure element for any added atoms. A relaxation has settled once its forces are under 0.12 eV/Å and the next step promises under 0.03 eV, or once they are under 0.35 eV/Å and two steps have gained under 0.03 eV.", "check_against_measurements": {"summary": "The calculated electron barriers were compared with 84 published values, for cleanly laid metals and a few silicides on 16 semiconductors, and their difference between two semiconductors under one contact was 0.42 eV off (root mean square), or 0.38 eV without two partly finished cases. Diamond, SiC, GaN and ZnO were then set aside, as their barriers had been 0.6 to 1.2 eV off in separate checks of changing the contact, and on the other eleven it was 0.30 eV off, against 0.58 eV for predicting none, with barriers that were 0.16 eV too low on average, and nearly 0.4 eV on ZnS, ZnTe and CdTe. The difference between two contacts on one III–V crystal was worse than predicting none, and so was that between two nitrides or other such compounds on Si or Ge. On Ge, counting a later comparison, six of the seven contacts that were calculated under 0.35 eV measure 0.49 to 0.60. The ordered alloys, InAs, GaSb, AlSb, AlP, BP, BAs, BeTe, CdSe, the polar faces of CdS, compound contacts on any of these but Si and Ge, hole barriers, interface energies and the effect of changing the face are unchecked.", "properties": {"electron barrier": {"bar": "missed, with an error in a change of 0.42 eV, against a bar of 0.40 and 1.50 for predicting no change, once two partly finished cases are counted", "least_change_taken_as_resolved": "0.45 eV"}}, "failed": {"a barrier's change between two contacts on one III–V crystal": "an error in a change of 0.22 eV, against a bar of 0.40 and 0.17 for predicting no change", "a barrier's change between two nitrides or other such compounds on Si or Ge": "an error in a change of 0.36 eV, against a bar of 0.40 and 0.26 for predicting no change"}}, "known_limit": "Where our DFT code holds a lanthanide's 4f shell in the core, it uses pslibrary's PAW files with an added f projector. That projector was set by agreement with VASP, so a repeat in VASP isn't wholly independent.", "notes": ["on this polar face the barrier is rough, as the potential's slope in the semiconductor's middle is followed in a straight line to the face", "the 4f electrons of Er are held in the core, as for a trivalent atom", "every interface is clean and at 0 K; the search lets the outer 3 to 4 Å of each crystal mix, which for a reactive metal can take up most or all of the contact, as that may be only 11 Å thick", "the search is short and can miss the lowest arrangement, and the barriers have no image lowering or band bending", "the k-mesh is shifted to leave out the zone's centre, so states at a band's very edge aren't sampled; a negative barrier means that the Fermi level lies in the band, and its size is rough", "VASP supplied the band edges' small steps from the k-mesh to the true extrema, and the spin–orbit shift", "the learned potential was given Y in place of Er", "the search could add or remove outer atoms, so the element that meets the contact needn't be the one that usually ends this face"], "caution": "Some of these results are doubtful; see the notes after them.", "electron_barrier_eV": 0.47, "hole_barrier_eV": 1.7, "hse06_band_gap_eV": 2.16, "interface_energy_J_per_m2": -1.5, "values_are": "means over the cells", "cells_without_a_result": 0, "barrier_standard_error_eV": 0.14, "barrier_standard_error_is": "from the 0.14 eV by which such a contact's cells usually scatter", "chemical_potentials_against_the_elements_eV": {"Cd": -0.81, "S": -0.81, "Er": -0.93, "Si": -0.56}, "cells": [{"contact_face": "(0001)", "contact_strains_percent": [-2.4, -2.4], "area_angstrom2": 105.4, "formula": "Cd49Er37S58Si45", "electron_barrier_eV": 0.47, "hole_barrier_eV": 1.7, "interface_energy_J_per_m2": -1.5, "rough_electron_barrier_at_the_opposite_face_eV": -0.03, "k_mesh": [4, 4, 1], "largest_force_eV_per_angstrom": 0.045, "relaxation_settled": true, "thickest_mixed_layer_angstrom": 1.7, "contact_atoms": 82, "contact_atoms_over_3.6_angstrom_from_the_semiconductors": 63, "structure_from_the_learned_potential": {"lattice_angstrom": [[-2.085, 10.835, 0.0], [-8.341, -7.223, 0.0], [-2.495, -1.21, 40.772]], "species": ["Si", "Si", "Si", "Si", "Si", "Si", "Si", "Si", "Si", "Si", "Si", "Si", "Si", "Si", "Si", "Er", "Er", "Er", "Er", "Er", "Er", "Er", "Er", "Er", "S", "S", "S", "S", "S", "S", "S", "S", "Cd", "Er", "Cd", "Cd", "Cd", "Cd", "Cd", "Cd", "S", "S", "S", "S", "S", "S", "S", "Cd", "Cd", "Cd", "Cd", "Cd", "Cd", "Cd", "S", "S", "S", "S", "S", "S", "S", "Cd", "Cd", "Cd", "Cd", "Cd", "Cd", "Cd", "S", "S", "S", "S", "S", "S", "S", "Cd", "Cd", "Cd", "Cd", "Cd", "Cd", "Cd", "S", "S", "S", "S", "S", "S", "S", "Cd", "Cd", "Cd", "Cd", "Cd", "Cd", "Cd", "S", "S", "S", "S", "S", "S", "S", "Cd", "Cd", "Cd", "Cd", "Cd", "Cd", "Cd", "S", "S", "S", "S", "S", "S", "S", "Cd", "Cd", "Cd", "Cd", "Cd", "Cd", "Cd", "S", "S", "S", "S", "S", "S", "S", "S", "Er", "Er", "Er", "Er", "Er", "Er", "Er", "Er", "Er", "Si", "Si", "Si", "Si", "Si", "Si", "Si", "Si", "Si", "Si", "Si", "Si", "Si", "Si", "Si", "Er", "Er", "Er", "Er", "Er", "Er", "Er", "Er", "Er", "Si", "Si", "Si", "Si", "Si", "Si", "Si", "Si", "Si", "Si", "Si", "Si", "Si", "Si", "Si", "Er", "Er", "Er", "Er", "Er", "Er", "Er", "Er", "Er"], "cartesian_positions_angstrom": [[-3.892, 6.779, -17.241], [-9.598, 2.762, -17.225], [-1.878, 0.087, -17.198], [-8.138, -1.138, -17.194], [-6.047, 4.894, -17.194], [-3.356, 3.95, -17.19], [-5.967, 0.736, -17.175], [-8.081, -5.307, -17.171], [-5.452, -2.054, -17.167], [-1.635, 7.622, -17.126], [-0.955, 3.979, -17.111], [-3.051, -2.011, -17.113], [-5.841, -4.431, -17.108], [-3.733, 1.589, -17.088], [-7.209, 2.791, -17.091], [-2.291, 5.644, -15.088], [-3.029, 9.198, -15.055], [-5.866, 6.839, -15.042], [-5.157, 3.168, -15.017], [-8.583, 4.396, -15.002], [-1.678, 2.005, -14.989], [-7.239, -2.855, -14.986], [-4.382, -0.407, -14.964], [-7.892, 0.778, -14.958], [-3.78, 7.19, -13.527], [-9.268, 2.408, -13.41], [-8.612, -1.248, -13.34], [-5.771, 1.202, -13.282], [-2.263, -0.098, -13.277], [-5.141, -2.409, -13.259], [-6.532, 4.819, -13.252], [-7.938, -4.847, -13.209], [-3.02, 3.785, -12.7], [-5.858, -4.351, -11.748], [-3.958, 1.021, -11.453], [-2.65, 9.429, -11.409], [-9.199, 0.041, -11.222], [-3.472, 6.312, -11.088], [-5.061, 3.994, -10.9], [-1.523, 2.311, -10.833], [-0.092, 0.072, -9.204], [-6.223, -3.65, -9.142], [-4.201, 0.037, -9.059], [-8.269, 0.008, -8.864], [-6.34, 3.616, -8.812], [-4.223, 7.293, -8.804], [-2.023, 3.653, -8.664], [-6.189, -1.222, -8.066], [-8.51, 2.42, -8.063], [-2.122, -1.08, -8.046], [-4.167, 2.385, -8.005], [-2.07, 6.121, -7.995], [-6.256, 6.042, -7.999], [-8.241, -4.805, -7.989], [-8.341, -4.816, -5.5], [-2.085, 6.019, -5.5], [-6.256, -1.204, -5.5], [-8.341, 2.408, -5.5], [-2.085, -1.204, -5.5], [-4.17, 2.408, -5.5], [-6.256, 6.019, -5.5], [-6.256, -3.612, -4.666], [-8.341, 0.0, -4.666], [-4.17, 0.0, -4.666], [-6.256, 3.612, -4.666], [0.0, 0.0, -4.666], [-2.085, 3.612, -4.666], [-4.17, 7.223, -4.666], [-6.256, -3.612, -2.112], [-8.341, 0.0, -2.112], [-4.17, 0.0, -2.112], [-6.256, 3.612, -2.112], [0.0, 0.0, -2.112], [-2.085, 3.612, -2.112], [-4.17, 7.223, -2.112], [-8.341, -4.816, -1.277], [-2.085, 6.019, -1.277], [-6.256, -1.204, -1.277], [-8.341, 2.408, -1.277], [-2.085, -1.204, -1.277], [-4.17, 2.408, -1.277], [-6.256, 6.019, -1.277], [-8.341, -4.816, 1.277], [-2.085, 6.019, 1.277], [-6.256, -1.204, 1.277], [-8.341, 2.408, 1.277], [-2.085, -1.204, 1.277], [-4.17, 2.408, 1.277], [-6.256, 6.019, 1.277], [-6.256, -3.612, 2.112], [-8.341, 0.0, 2.112], [-4.17, 0.0, 2.112], [-6.256, 3.612, 2.112], [0.0, 0.0, 2.112], [-2.085, 3.612, 2.112], [-4.17, 7.223, 2.112], [-6.256, -3.612, 4.666], [-8.341, 0.0, 4.666], [-4.17, 0.0, 4.666], [-6.256, 3.612, 4.666], [0.0, 0.0, 4.666], [-2.085, 3.612, 4.666], [-4.17, 7.223, 4.666], [-8.341, -4.816, 5.5], [-2.085, 6.019, 5.5], [-6.256, -1.204, 5.5], [-8.341, 2.408, 5.5], [-2.085, -1.204, 5.5], [-4.17, 2.408, 5.5], [-6.256, 6.019, 5.5], [-2.096, 5.994, 8.03], [-6.223, -1.215, 8.031], [-8.344, 2.426, 8.031], [-2.037, -1.13, 8.044], [-8.422, -4.83, 8.045], [-4.111, 2.326, 8.044], [-6.248, 6.01, 8.222], [-8.336, -0.005, 8.703], [-4.113, 7.299, 8.816], [-6.343, -3.613, 8.817], [-6.205, 3.512, 8.819], [-4.128, -0.046, 9.014], [-2.125, 3.595, 9.011], [-8.321, -7.18, 9.027], [-2.06, 1.183, 11.161], [-3.513, 8.284, 11.223], [-5.612, 2.499, 11.223], [-7.488, -3.627, 11.225], [-8.317, -0.017, 11.271], [-4.771, -1.243, 11.308], [-2.803, 4.745, 11.312], [-9.026, 3.661, 11.311], [-4.133, 0.86, 12.811], [-0.747, -0.448, 12.802], [-1.306, 3.138, 12.812], [-6.942, -1.62, 12.841], [-2.048, 6.813, 12.85], [-7.618, 1.971, 12.851], [-4.88, 4.362, 12.921], [-3.406, -2.842, 12.926], [-6.241, -5.189, 12.927], [-5.932, 0.052, 14.993], [-9.575, 2.002, 14.993], [-3.282, 3.221, 15.002], [-8.019, -6.009, 15.004], [-5.401, -2.816, 15.024], [-3.848, 6.071, 15.024], [-1.114, 5.099, 15.022], [-3.238, -0.9, 15.033], [-6.232, 5.992, 15.035], [-2.064, 1.172, 15.042], [-7.362, 3.901, 15.053], [-8.32, -0.03, 15.079], [-7.63, -3.64, 15.079], [-5.53, 2.397, 15.079], [-3.47, 8.42, 15.082], [-7.615, 1.904, 17.194], [-1.353, 3.104, 17.188], [-3.442, -2.914, 17.187], [-4.164, 0.865, 17.188], [-6.249, -5.159, 17.182], [-2.078, 6.879, 17.194], [-4.846, 4.394, 17.18], [-6.929, -1.622, 17.192], [-0.68, -0.423, 17.188], [-5.844, 2.734, 19.344], [-7.931, -3.285, 19.348], [-3.753, 8.749, 19.344], [-6.227, 0.376, 19.308], [-8.314, -5.646, 19.303], [-4.14, 6.391, 19.307], [-8.468, -0.449, 19.349], [-2.218, 0.752, 19.347], [-6.386, 5.572, 19.342], [-3.455, 2.797, 19.304], [-5.543, -3.22, 19.307], [-9.708, 1.595, 19.308], [-2.29, 4.882, 19.318], [-4.381, -1.133, 19.314], [-8.549, 3.682, 19.318], [-7.668, 1.862, 21.472], [-1.414, 3.066, 21.466], [-3.5, -2.946, 21.453], [-4.236, 0.881, 21.468], [-6.329, -5.136, 21.459], [-2.14, 6.898, 21.462], [-4.711, 4.414, 21.463], [-6.805, -1.599, 21.471], [-0.543, -0.391, 21.467]]}, "structure_relaxed_in_r2scan": {"lattice_angstrom": [[-2.085, 10.835, 0.0], [-8.341, -7.223, 0.0], [-2.5, -1.218, 40.517]], "species": ["Si", "Si", "Si", "Si", "Si", "Si", "Si", "Si", "Si", "Si", "Si", "Si", "Si", "Si", "Si", "Er", "Er", "Er", "Er", "Er", "Er", "Er", "Er", "Er", "S", "S", "S", "S", "S", "S", "S", "S", "Cd", "Er", "Cd", "Cd", "Cd", "Cd", "Cd", "Cd", "S", "S", "S", "S", "S", "S", "S", "Cd", "Cd", "Cd", "Cd", "Cd", "Cd", "Cd", "S", "S", "S", "S", "S", "S", "S", "Cd", "Cd", "Cd", "Cd", "Cd", "Cd", "Cd", "S", "S", "S", "S", "S", "S", "S", "Cd", "Cd", "Cd", "Cd", "Cd", "Cd", "Cd", "S", "S", "S", "S", "S", "S", "S", "Cd", "Cd", "Cd", "Cd", "Cd", "Cd", "Cd", "S", "S", "S", "S", "S", "S", "S", "Cd", "Cd", "Cd", "Cd", "Cd", "Cd", "Cd", "S", "S", "S", "S", "S", "S", "S", "Cd", "Cd", "Cd", "Cd", "Cd", "Cd", "Cd", "S", "S", "S", "S", "S", "S", "S", "S", "Er", "Er", "Er", "Er", "Er", "Er", "Er", "Er", "Er", "Si", "Si", "Si", "Si", "Si", "Si", "Si", "Si", "Si", "Si", "Si", "Si", "Si", "Si", "Si", "Er", "Er", "Er", "Er", "Er", "Er", "Er", "Er", "Er", "Si", "Si", "Si", "Si", "Si", "Si", "Si", "Si", "Si", "Si", "Si", "Si", "Si", "Si", "Si", "Er", "Er", "Er", "Er", "Er", "Er", "Er", "Er", "Er"], "cartesian_positions_angstrom": [[-3.899, 6.761, -17.205], [-9.582, 2.756, -17.185], [-1.901, 0.088, -17.136], [-8.161, -1.136, -17.162], [-6.068, 4.908, -17.145], [-3.326, 3.937, -17.131], [-5.97, 0.72, -17.149], [-8.079, -5.336, -17.135], [-5.454, -2.025, -17.128], [-1.648, 7.625, -17.071], [-0.938, 3.97, -17.054], [-3.048, -2.02, -17.059], [-5.847, -4.412, -17.064], [-3.743, 1.593, -17.031], [-7.195, 2.788, -17.048], [-2.235, 5.661, -15.098], [-3.03, 9.198, -15.032], [-5.875, 6.861, -15.045], [-5.168, 3.137, -15.023], [-8.527, 4.406, -15.017], [-1.693, 2.043, -14.993], [-7.227, -2.86, -15.002], [-4.337, -0.406, -14.963], [-7.929, 0.808, -14.976], [-3.768, 7.147, -13.576], [-9.285, 2.44, -13.438], [-8.561, -1.22, -13.373], [-5.818, 1.14, -13.4], [-2.269, -0.068, -13.266], [-5.131, -2.407, -13.293], [-6.5, 4.817, -13.269], [-7.878, -4.844, -13.302], [-2.94, 3.821, -12.715], [-5.843, -4.343, -11.848], [-4.022, 1.176, -11.469], [-2.746, 9.383, -11.461], [-9.203, 0.082, -11.275], [-3.543, 6.268, -11.077], [-5.051, 3.842, -10.951], [-1.42, 2.302, -10.89], [-0.072, 0.062, -9.168], [-6.226, -3.674, -9.214], [-4.195, 0.02, -9.048], [-8.285, -0.015, -8.884], [-6.339, 3.621, -8.795], [-4.238, 7.301, -8.775], [-2.035, 3.632, -8.64], [-6.186, -1.252, -8.102], [-8.491, 2.407, -8.083], [-2.109, -1.073, -8.059], [-4.178, 2.37, -8.02], [-2.092, 6.096, -8.018], [-6.287, 6.041, -8.017], [-8.237, -4.813, -8.013], [-8.341, -4.816, -5.5], [-2.085, 6.019, -5.5], [-6.256, -1.204, -5.5], [-8.341, 2.408, -5.5], [-2.085, -1.204, -5.5], [-4.17, 2.408, -5.5], [-6.256, 6.019, -5.5], [-6.256, -3.612, -4.666], [-8.341, 0.0, -4.666], [-4.17, 0.0, -4.666], [-6.256, 3.612, -4.666], [0.0, 0.0, -4.666], [-2.085, 3.612, -4.666], [-4.17, 7.223, -4.666], [-6.256, -3.612, -2.112], [-8.341, 0.0, -2.112], [-4.17, 0.0, -2.112], [-6.256, 3.612, -2.112], [0.0, 0.0, -2.112], [-2.085, 3.612, -2.112], [-4.17, 7.223, -2.112], [-8.341, -4.816, -1.277], [-2.085, 6.019, -1.277], [-6.256, -1.204, -1.277], [-8.341, 2.408, -1.277], [-2.085, -1.204, -1.277], [-4.17, 2.408, -1.277], [-6.256, 6.019, -1.277], [-8.341, -4.816, 1.277], [-2.085, 6.019, 1.277], [-6.256, -1.204, 1.277], [-8.341, 2.408, 1.277], [-2.085, -1.204, 1.277], [-4.17, 2.408, 1.277], [-6.256, 6.019, 1.277], [-6.256, -3.612, 2.112], [-8.341, 0.0, 2.112], [-4.17, 0.0, 2.112], [-6.256, 3.612, 2.112], [0.0, 0.0, 2.112], [-2.085, 3.612, 2.112], [-4.17, 7.223, 2.112], [-6.256, -3.612, 4.666], [-8.341, 0.0, 4.666], [-4.17, 0.0, 4.666], [-6.256, 3.612, 4.666], [0.0, 0.0, 4.666], [-2.085, 3.612, 4.666], [-4.17, 7.223, 4.666], [-8.341, -4.816, 5.5], [-2.085, 6.019, 5.5], [-6.256, -1.204, 5.5], [-8.341, 2.408, 5.5], [-2.085, -1.204, 5.5], [-4.17, 2.408, 5.5], [-6.256, 6.019, 5.5], [-2.091, 5.984, 8.03], [-6.213, -1.203, 8.031], [-8.358, 2.43, 8.031], [-2.032, -1.127, 8.045], [-8.426, -4.821, 8.046], [-4.116, 2.319, 8.044], [-6.247, 6.01, 8.218], [-8.333, -0.005, 8.747], [-4.098, 7.302, 8.848], [-6.349, -3.6, 8.843], [-6.212, 3.502, 8.852], [-4.115, -0.054, 9.084], [-2.144, 3.592, 9.067], [-8.317, -7.164, 9.08], [-2.066, 1.182, 11.181], [-3.539, 8.272, 11.248], [-5.614, 2.528, 11.246], [-7.464, -3.645, 11.252], [-8.325, -0.018, 11.308], [-4.781, -1.244, 11.388], [-2.807, 4.747, 11.386], [-9.027, 3.655, 11.386], [-4.132, 0.882, 12.824], [-0.781, -0.465, 12.813], [-1.283, 3.128, 12.809], [-6.971, -1.632, 12.862], [-2.05, 6.834, 12.875], [-7.599, 1.954, 12.869], [-4.891, 4.337, 12.966], [-3.381, -2.838, 12.978], [-6.264, -5.184, 12.976], [-5.94, 0.051, 14.971], [-9.574, 2.016, 14.97], [-3.268, 3.229, 14.991], [-8.042, -6.014, 14.985], [-5.408, -2.814, 15.004], [-3.871, 6.094, 15.004], [-1.115, 5.095, 15.001], [-3.239, -0.892, 15.022], [-6.241, 5.994, 14.994], [-2.073, 1.17, 15.014], [-7.344, 3.892, 15.04], [-8.329, -0.024, 15.057], [-7.633, -3.642, 15.047], [-5.516, 2.385, 15.04], [-3.46, 8.431, 15.045], [-7.611, 1.893, 17.136], [-1.348, 3.09, 17.139], [-3.437, -2.938, 17.115], [-4.166, 0.881, 17.131], [-6.248, -5.149, 17.114], [-2.079, 6.893, 17.134], [-4.846, 4.391, 17.112], [-6.922, -1.62, 17.136], [-0.675, -0.421, 17.137], [-5.834, 2.736, 19.243], [-7.924, -3.279, 19.248], [-3.744, 8.741, 19.246], [-6.23, 0.385, 19.201], [-8.315, -5.634, 19.194], [-4.141, 6.393, 19.208], [-8.464, -0.456, 19.258], [-2.212, 0.755, 19.253], [-6.381, 5.563, 19.243], [-3.452, 2.798, 19.196], [-5.538, -3.225, 19.191], [-9.704, 1.586, 19.193], [-2.297, 4.88, 19.2], [-4.396, -1.139, 19.204], [-8.574, 3.678, 19.199], [-7.672, 1.843, 21.319], [-1.424, 3.035, 21.295], [-3.509, -2.97, 21.297], [-4.257, 0.898, 21.317], [-6.347, -5.114, 21.293], [-2.157, 6.915, 21.296], [-4.675, 4.415, 21.314], [-6.759, -1.591, 21.312], [-0.501, -0.387, 21.302]]}}], "notes_on_the_results": {"notes": ["in cell 1 the two interfaces together are rich in the semiconductor's anions, as the search could choose among a face's endings and add atoms; a real contact with fewer to draw on could have another barrier", "the chemical potentials given are in the middle of the range that the two crystals allow; the search could add or remove atoms at those, as if from a reservoir, and the interface energy includes what that gained; had the two crystals been their only source, with pure elements left over, the same cells would give about −0.2 J/m², or less if those elements reacted in turn", "in its cell the two crystals have mixed, so the interface isn't abrupt: the barrier there is that of the mixed layer found, and not of the contact's own crystal and face, and the interface energy includes the heat of that reaction, as far as this thin cell and short search let it go", "the calculated gap is 0.2 to 0.4 eV narrower than the measured one"]}, "run_times": ["structure search with the learned potential PET-MAD (189 atoms): 1,058 s on 16 vCPUs (AMD EPYC).", "r²SCAN relaxation in our DFT code (189 atoms): 1,094 s on 16 vCPUs (Intel Xeon).", "r²SCAN single point in our DFT code (189 atoms): 752 s on 60 vCPUs (AMD EPYC)."]}